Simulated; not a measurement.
{"formula": "Bi5Zr2O12", "space_group": "C2/m", "property": "lattice thermal conductivity", "of": {"temperature_K": 300}, "method": {"name": "harmonic phonons by finite displacements in r²SCAN", "program": "Our DFT code for the forces and phonopy 4.13 for the interpolation, with our own scripts for the force constants and sums", "known_error": "In our tests of r²SCAN, 11 of 136 crystals with a measured structure had an imaginary mode, and in 7 crystals whose lowest mode was at 20i to 73i cm⁻¹, VASP's lay within 9 cm⁻¹ of it."}, "notes": ["The electrons are smeared by 0.15 eV, which weakens any anomaly that comes from the Fermi surface.", "The k-points can move a metal's low modes far: in our tests a denser mesh raised one by half in one metal, and made a large imaginary one real in another.", "The spectrum is that of this magnetic state, and weak moments that the real metal lacks could hide an instability.", "Wavevectors q are in the reciprocal axes of the conventional cell.", "The vibrations are calculated without spin–orbit coupling, which can shift them with such heavy atoms.", "The remaining notes are on the crystal's structure and ground state.", "Without a U, r²SCAN can turn an insulating oxide or halide with moments into a metal.", "r²SCAN can give a metal moments that are too large, or that the real one lacks, and can choose the wrong order."], "caution": "Some of these results are doubtful; see the notes after them.", "values": {"conductivity_W_per_m_K": null}, "structure": {"cell": {"a": 13.163, "b": 6.41, "c": 7.316, "beta": 108.74}, "sites": [["Bi", "2a", 0, 0, 0], ["Bi", "4i", 0.2807, 0, 0.1565], ["Bi", "4i", 0.3195, 0, 0.6759], ["Zr", "4h", 0, 0.2456, 0.5], ["O", "4i", 0.0065, 0, 0.6884], ["O", "4i", 0.493, 0, 0.6867], ["O", "8j", 0.1396, 0.222, 0.0993], ["O", "8j", 0.1668, 0.2845, 0.5926]], "relaxed_in": "r²SCAN", "starting_structure": "a calculated one from the Alexandria database"}, "ground_state": {"method": "r²SCAN", "program": "our DFT code", "energy_above_hull_meV_per_atom": 95, "magnetic_order": "ferromagnetic", "kind_of_order_is_decided_in_this_method": false}, "notes_on_the_results": {"notes": ["No conductivity was calculated, since the Boltzmann equation needs every phonon to be real.", "The imaginary modes weren't calculated again with more k-points, although too few can make one where the bands are steep.", "There are imaginary modes at 5 of the 6 wavevectors that were calculated. The lowest calculated mode is 190i cm⁻¹ at q = (0, 0, 1/2). It has 89% of its kinetic energy on O. O moves furthest. So in r²SCAN the crystal would distort at 0 K, but that functional can invent such a mode in a magnetic metal. In our test it gave a stable ferromagnet (hcp Co) a mode of about 250i cm⁻¹ in two codes, where PBEsol has a real one at 266 cm⁻¹.", "The remaining notes are on the crystal's structure and ground state.", "The magnetic order is undecided, since the lowest states are too close to rank with confidence."]}, "run_times": {"this_property": ["Our DFT code, r²SCAN single point, 150 runs (spin-polarised): from 50 s (19 atoms, 192 k-points) to 4.2 min (38 atoms, 96 k-points) on 16 vCPUs, summing to 6.2 h.", "phonopy, phonon spectrum and thermal properties from given force constants (19 atoms): 3 s on 4 vCPUs (AMD EPYC).", "phonopy, phonon density of states from given force constants (19 atoms): 3 s on 4 vCPUs (AMD EPYC).", "Together these used 99 vCPU-hours."]}}